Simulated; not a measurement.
{"formula": "Sr2Pt2Al", "space_group": "C2/c", "property": "Bader charges", "method": {"name": "r²SCAN, with Bader's analysis of the density", "program": "our DFT code", "known_error": "In our tests on over 100 crystals, our DFT code's and VASP's mean charges of an element differed by 0.01 e in the median, and by about 0.3 e at most, in perchlorates, where our DFT code's match a calculation with all the electrons."}, "notes": ["A Bader charge is not an oxidation state: in a salt it's usually smaller, and in an alloy it also counts how the atoms share the space.", "Our own script averages the atoms' charges, and gives any maximum of the density on a bond between two like atoms of a non-metal or metalloid to those atoms.", "Electrons between the atoms, as in an electride, count as an atom's unless the density has a maximum there.", "The values leave out spin–orbit coupling."], "values": {"mean_charges_e": {"Sr": 1.33, "Pt": -1.95, "Al": 1.24}, "mean_basin_volumes_Å3": {"Sr": 19.4, "Pt": 32.6, "Al": 14.8}}, "structure": {"cell": {"a": 10.1, "b": 6.063, "c": 7.911, "beta": 101.29}, "sites": [["Sr", "8f", 0.1498, 0.1281, 0.1471], ["Pt", "8f", 0.1275, 0.3685, 0.5043], ["Al", "4e", 0, 0.598, 0.25]], "relaxed_in": "r²SCAN", "starting_structure": "a calculated one, made by putting other elements into a structure from the Materials Project or the Crystallography Open Database and relaxing it with the learned potential PET-OMat"}, "ground_state": {"method": "r²SCAN", "program": "our DFT code", "energy_above_hull_meV_per_atom": 0, "magnetic_order": "none"}, "run_times": {"this_property": ["Our DFT code, r²SCAN single point with Bader charges (10 atoms, 405 k-points): 12 s on 16 vCPUs (AMD EPYC)."]}}